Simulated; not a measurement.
{"material": "amorphous SrO on GaN", "family": "amorphous insulators on GaN and silicon carbide", "design": {"channel": "GaN", "host": "Sr", "guest": null, "share": 0.2, "nitrogen": 0}, "what": "band alignment of amorphous SrO on GaN(0001)", "method": "The line-up is the mean of 9 stacks in r²SCAN, and the insulator's edges are the median of 5 vibrating cells in dielectric-dependent PBE0. All were quenched with the learned potential PET-MAD. The channel's edges are HSE06's, with spin–orbit coupling. The code is our DFT code, but for the channel's lattice and spin–orbit shift and the permittivity, which are VASP's. The interfaces are abrupt, with no interlayer. A stack has a gap if r²SCAN gives it over 0.3 eV at its one k-point. The others are averaged in, and the barriers are unsound if they are the majority. VASP is version 6.6.1, in our patched build r9 for the channel, and our patched build r10 for the permittivity. Stacks and cells of the glass are tested by their structures, with limits of our own, and those that fail are left out of the means. A stack fails if no chain of bonds leads through its insulator, if it holds a molecule of N₂, or if it partly crystallised. A cell of the glass fails for either of the last two reasons, and also counts as partly crystallised if neighbouring cations' bond-order vectors q₆ overlap by over 0.5 on average. One with a bond between two anions is also run in r²SCAN on 2×2×2 k-points, and fails unless it has a gap of at least 0.5 eV there. Any that fail several tests are counted under only one. The method's own check against measurements was made without these tests. PET-MAD gives forces in two ways, as the gradient of its energy and by a quicker direct prediction, which needn't agree with it. The glass alone was quenched with the gradient. The stacks, and the glasses in the method's own check against measurements, were quenched with the direct forces. On average, the middles of the stacks' films are 87% as dense as the glass. The optical permittivity is from r²SCAN in VASP.", "check_against_measurements": {"summary": "Barriers for holes were compared with 18 photoemission values from three groups, mostly of simple oxides on GaN. A change of insulator within one group's values was 0.63 eV off, against 1.03 eV for predicting no change, but among the metal oxides alone it was hardly better than predicting no change. Barriers for electrons failed the same check (1.6 eV off, no better than no change), and oxynitrides, the interface's own dipole and the other properties are unchecked.", "properties": {"barrier for holes": {"bar": "missed, with an error in a change of 0.63 eV, where 0.5 was allowed and predicting no change gives 1.03", "least_change_taken_as_resolved": "0.65 eV"}}, "failed": {"barrier for electrons": "an error in a change of 1.63 eV, against a bar of 0.50 and 1.60 for predicting no change"}}, "known_limit": "Against 12 measured cases on GaN and SiC, ten of this method's conduction edges were within about 0.8 eV, as often high as low. MgO's was about 3 eV too low, and that of an oxide of Al and Ti 1.5 eV too high. So a change in the barrier for electrons between insulators was no better than predicting none.", "caveats": ["By our own rule, a cell is partly crystallised if its cations' strongest Bragg peak is over half a perfect crystal's. Glassy ones have 0.15 to 0.4 of it, and some lie between.", "The hybrid's gaps of these glasses can miss those of real films by about 2 eV either way. Silica's is 9.9 eV against a measured 8.9 (Afanas'ev and Stesmans, 2000), and MgO's barriers on GaN are 2.3 eV for holes and 0.1 for electrons, against a measured 1.2 and 2.8 (Supardan and colleagues, 2019)."], "percent_of_stacks_with_a_gap": null, "channel_gap_ev": 3.154, "values": {"electron_barrier_ev": null, "hole_barrier_ev": null, "insulator_gap_ev": 4.179, "density_g_cm3": 4.264, "optical_permittivity": 3.365}, "standard_errors_of_sampling": {"electron_barrier_ev": null, "hole_barrier_ev": null, "insulator_gap_ev": 0.145, "density_g_cm3": 0.027, "optical_permittivity": 0.013}, "tests_of_the_structures": {"stacks": {"calculated": 10, "passed": 9, "partly_crystallised": 1}, "cells_of_the_glass": {"calculated": 6, "passed": 5, "partly_crystallised": 1}}, "definitions": "The barrier for holes is the channel's valence edge less the insulator's, and that for electrons is the insulator's conduction edge less the channel's. By our own rule, the glass's valence edge passes over one filled level for every 20 anions, which in oxides usually puts it 0.2 to 0.7 eV under the highest, and with nitrogen can put it further. Its conduction edge passes over up to as many empty levels that are spread over fewer than ten atoms.", "notes_on_the_results": {"why_null": "Values of percent_of_stacks_with_a_gap, electron_barrier_ev and hole_barrier_ev that aren't known to be sound are left out."}, "run_times": ["r²SCAN and HSE06 on the channel's crystal in our DFT code (4 atoms): 11 s on 16 vCPUs (Intel Xeon).", "melt and quench of the insulator on the channel with PET-MAD, 10 runs (283 atoms): 1,301 to 3,777 s each on 16 vCPUs (AMD EPYC).", "r²SCAN relaxation of the stack in our DFT code, 10 runs (373 atoms): 446 to 1,446 s each on 16 vCPUs (AMD EPYC, Intel Xeon).", "melt, quench and vibrations of the glass with PET-MAD, on its energy's gradient, 6 runs (100 atoms): 2,763 to 3,463 s each on 4 vCPUs (AMD EPYC).", "r²SCAN relaxation of the glass in our DFT code, 6 runs (100 atoms): 162 to 831 s each on 16 vCPUs (AMD EPYC, Intel Xeon).", "levels of the glass in our DFT code, once with HSE06 and twice with dielectric-dependent PBE0, 6 runs (100 atoms): 266 to 469 s each on 16 vCPUs (AMD EPYC, Intel Xeon)."]}